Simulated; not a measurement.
{"formula": "Pb4GdSb3O13", "space_group": "R3m", "property": "Mössbauer parameters", "of": {"nucleus": "121Sb"}, "method": {"name": "r²SCAN", "program": "dft", "known_error": "In our tests its isomer shifts missed 16 measured ones by 0.5 mm/s on average, and its quadrupole couplings missed 83 measured ones of various elements, three of them Sb's, by 10% in the median."}, "notes": ["The parameters are for atoms at rest. Velocities are for the γ ray of 37.13 keV. The coupling is eQVzz, for the ground level's tabulated quadrupole moment Q of −543 mb (Stone, IAEA, INDC(NDS)-0833, 2021).", "The hyperfine field rests on the calculated magnetic order, leaves out its orbital and dipolar parts, and isn't given as a value. At Sb in Pd₂MnSb it was 15% too large (Phys. Rev. C 13, OSTI 7362589).", "The isomer shift is against InSb, from the density at the nucleus by a straight line that is fitted to the measured shifts of 16 sites. In our tests that line put InSb itself at +0.47 mm/s, and not at zero. How well it ranks similar crystals hasn't been tested.", "Spin–orbit coupling is left out, which can move the gradients at and beside Pb, Gd and Sb. In our tests it moved some heavy elements' by next to nothing, and Bi's in Bi₂Se₃ by over half.", "The gradients are those of the magnetic state, whose order, uneven filling of the orbitals or slight distortion can give a site a gradient or an asymmetry that the structure's symmetry forbids.", "The remaining notes are on the crystal's structure and ground state.", "The gap in r²SCAN is typically 20 to 30% too narrow, by our tests.", "With spin–orbit coupling a gap in r²SCAN is usually too narrow, so it needn't be nearer the real one than the gap without.", "r²SCAN can choose the wrong magnetic order, or give one to a crystal that really has none."], "caution": "The crystal's structure or ground state is in some doubt; see the notes after the results.", "values": {"sites": {"Sb": {"isomer_shift_mm_per_s": 8.24, "quadrupole_coupling_mm_per_s": 5.42, "Vzz_1e21_V_per_m2": -12.4, "asymmetry": 0.04, "Vzz_axis": "towards a neighbouring O", "contact_hyperfine_field_T": null}}}, "structure": {"cell": {"a": 7.573, "c": 18.729}, "sites": [["Pb", "3a", 0, 0, 0], ["Pb", "9b", 0.1648, 0.8352, 0.83], ["Gd", "3a", 0, 0, 0.4983], ["Sb", "9b", 0.1672, 0.8328, 0.3317], ["O", "3a", 0, 0, 0.8781], ["O", "9b", 0.1309, 0.8691, 0.6789], ["O", "9b", 0.1512, 0.8488, 0.436], ["O", "9b", 0.1869, 0.8131, 0.2289], ["O", "9b", 0.2023, 0.7977, 0.9856]], "relaxed_in": "r²SCAN", "starting_structure": "a guess, made by putting other elements into another crystal's structure, and relaxing or resizing it with learned potentials"}, "ground_state": {"method": "r²SCAN", "program": "dft", "energy_above_hull_meV_per_atom": 0, "magnetic_order": "ferromagnetic", "kind_of_order_is_decided_in_this_method": false}, "notes_on_the_results": {"notes": ["At Sb the calculation gives a contact hyperfine field of +2.6 T, counted as positive along the crystal's net spin moment.", "By Löwdin's projections, Sb's valence shell holds 0.99 s and 1.77 p electrons, of which the p orbital along the axis of Vzz holds 0.60 electrons, and the two across it 0.58 each on average. These counts move charge from anions to cations, so they compare only between sites with like neighbours, and to about 0.03 electron. In our tests an imbalance of under 0.2 electron followed the gradient poorly. In a few test crystals an s electron was worth about −19 mm/s of shift, and a p electron +1.", "The remaining notes are on the crystal's structure and ground state.", "The magnetic order is undecided, since the lowest states are too close to rank with confidence. The spins lie 7.6 Å or more apart and hardly couple, so they would be paramagnetic at all but the lowest temperatures."]}, "run_times": {"this_property": ["r²SCAN single point with electric field gradients (21 atoms, 128 k-points, spin-polarised): 50 s on 16 vCPUs (Intel Xeon).", "r²SCAN single point (21 atoms, 128 k-points, spin-polarised): 49 s on 16 vCPUs (Intel Xeon).", "Together these used 26 vCPU-minutes."]}}